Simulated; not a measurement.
{"formula": "AuGaSi", "space_group": "C2/m", "property": "electric field gradients and quadrupole couplings", "method": {"name": "r²SCAN", "program": "dft", "known_error": "These runs use's own PAW data, which differ from the ground state's."}, "notes": ["The gradients are for atoms at rest. Vzz is the tensor's principal value of largest size. A coupling is the size of eQVzz/h, for the isotope's tabulated quadrupole moment Q (Stone, IAEA, INDC(NDS)-0833, 2021).", "Spin–orbit coupling is left out, which can move the gradients at and beside Au. In our tests it moved some heavy elements' by next to nothing, and Bi's in Bi₂Se₃ by over half."], "caution": "Some of these results are doubtful; see the notes after them.", "values": {"sites": {"Au": {"Vzz_1e21_V_per_m2": 20.6, "asymmetry": 0.84, "Vzz_axis": "along b", "isotope": "197Au", "quadrupole_coupling_size_MHz": 273, "highest_NQR_line_MHz": 152}, "Ga": {"Vzz_1e21_V_per_m2": -7.21, "asymmetry": 0.35, "isotope": "69Ga", "quadrupole_coupling_size_MHz": 29.8, "highest_NQR_line_MHz": 15.2}, "Si": {"Vzz_1e21_V_per_m2": -2.93, "asymmetry": 0.52}}}, "structure": {"cell": {"a": 8.576, "b": 3.728, "c": 6.902, "beta": 98.38}, "sites": [["Au", "4i", 0.0414, 0, 0.2945], ["Ga", "4i", 0.3448, 0, 0.3988], ["Si", "4i", 0.1667, 0, 0.9935]], "relaxed_in": "r²SCAN", "starting_structure": "a calculated one from the Alexandria database"}, "ground_state": {"method": "r²SCAN", "program": "dft", "energy_above_hull_meV_per_atom": 125, "magnetic_order": "none"}, "notes_on_the_results": {"notes": ["By Löwdin's projections in the DFT code, Au's d orbitals hold 9.51 electrons, and dxy + dx²−y² − (dxz + dyz)/2 − dz² is −0.14, with z along the axis of Vzz. These counts move charge from anions to cations, so they compare only between sites with like neighbours, and to about 0.03 electron. A positive imbalance makes Vzz more positive, but uneven p orbitals, which aren't counted, often outweigh it.", "The gradient at Au is less sure than the known error says. Those of linear gold(I) were 11 to 38% too small, and those of square-planar gold(III) up to 1.9 mm/s off, most of all where the measured one is near zero.", "At Ga and Si, a coarser mesh of k-points may change the gradient by up to a quarter, or by 0.04 × 10²¹ V/m² where it is small.", "Where the asymmetry is near 1, Vzz's sign and axis say little."]}, "run_times": {"this_property": ["r²SCAN single point with electric field gradients (6 atoms, 3,840 k-points): 87 s on 4 vCPUs (Intel Xeon).", "r²SCAN single point with electric field gradients on a coarser k-mesh as a check (6 atoms, 1,920 k-points): 40 s on 4 vCPUs (Intel Xeon).", "r²SCAN single point (6 atoms, 784 k-points): 20 s on 4 vCPUs (AMD EPYC).", "Together these used 9.8 vCPU-minutes."]}}